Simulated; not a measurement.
{"formula": "Sc4Hf2Sn3N3", "space_group": "C2/c", "property": "Mössbauer parameters", "of": {"nucleus": "119Sn"}, "method": {"name": "r²SCAN", "program": "dft", "known_error": "In our tests its isomer shifts missed 27 measured ones by 0.12 mm/s on average, and its splittings were typically a quarter off, and too large for tin(II)."}, "notes": ["The parameters are for atoms at rest. Velocities are for the γ ray of 23.87 keV. The splitting has the sign of eQVzz, for the excited level's tabulated quadrupole moment Q of −132 mb (Stone, IAEA, INDC(NDS)-0833, 2021). A site's number counts its element's sites in the structure's order.", "The isomer shift is against CaSnO₃ or SnO₂, from the density at the nucleus by a straight line that is fitted to the measured shifts of 27 sites. How well it ranks similar crystals hasn't been tested.", "Spin–orbit coupling is left out, which can move the gradients at and beside Hf and Sn. In our tests it moved some heavy elements' by next to nothing, and Bi's in Bi₂Se₃ by over half."], "values": {"sites": {"Sn1": {"isomer_shift_mm_per_s": 2.06, "quadrupole_splitting_mm_per_s": 2.51, "Vzz_1e21_V_per_m2": -30.3, "asymmetry": 0.07, "Vzz_axis": "at 38° to its shortest bond (to Hf)"}, "Sn2": {"isomer_shift_mm_per_s": 2.07, "quadrupole_splitting_mm_per_s": 2.53, "Vzz_1e21_V_per_m2": -30.5, "asymmetry": 0.06, "Vzz_axis": "at 38° to its shortest bond (to Hf)"}}, "mean_isomer_shift_mm_per_s": 2.07}, "structure": {"cell": {"a": 9.888, "b": 5.712, "c": 14.679, "beta": 103.04}, "sites": [["Sc", "8f", 0.1113, 0.0788, 0.0835], ["Sc", "8f", 0.2199, 0.0861, 0.4165], ["Hf", "8f", 0.0584, 0.4147, 0.9191], ["Sn", "4e", 0, 0.9115, 0.25], ["Sn", "8f", 0.1637, 0.4198, 0.2492], ["N", "4c", 0.25, 0.25, 0], ["N", "8f", 0.0816, 0.2547, 0.4999]], "relaxed_in": "r²SCAN", "starting_structure": "a calculated one from the Open Quantum Materials Database"}, "ground_state": {"method": "r²SCAN", "program": "dft", "energy_above_hull_meV_per_atom": 58, "magnetic_order": "none"}, "notes_on_the_results": {"notes": ["By Löwdin's projections, Sn1's valence shell holds 1.44 s and 2.94 p electrons, of which the p orbital along the axis of Vzz holds 1.26 electrons, and the two across it 0.84 each on average; Sn2's valence shell holds 1.45 s and 2.93 p electrons, of which the p orbital along the axis of Vzz holds 1.27 electrons, and the two across it 0.83 each on average. These counts move charge from anions to cations, so they compare only between sites with like neighbours, and to about 0.03 electron. In our tests such counts followed large changes of a gradient, but not always those of about 10%. In a few test crystals an s electron was worth about +3.6 mm/s of shift, and a p electron −0.4."]}, "run_times": {"this_property": ["r²SCAN single point with electric field gradients, 2 runs (24 atoms): 33 s (243 k-points) and 61 s (484 k-points) on 16 vCPUs (Intel Xeon).", "r²SCAN single point (24 atoms, 243 k-points): 53 s on 16 vCPUs (Intel Xeon).", "Together these used 39 vCPU-minutes."]}}